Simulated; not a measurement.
{"what": "the Cl 2p, Si 2p and O 1s XPS lines at a defect", "defect": "one of the stack's own Si–Si bonds", "passivant": "Cl", "place": "1.9 Å into the Si from interface 1, Si(001) under SiO₂", "stack": "SiO₂ on Si(001) (model 2)", "series": ["XPS lines: the passivants of one bond (at Si5–Si120, one of the stack's own Si–Si bonds) in a stack of SiO₂ on Si(001) (model 2), by the passivant"], "model": "The clean cell has 257 atoms and is 12.2 × 12.2 Å in the plane. It repeats 18 Å of Si and 12 Å of amorphous SiO₂, with no vacuum. In the plane the Si has r²SCAN's lattice constant (a = 5.444 Å). The film is one small, fully bonded network of about 2.2 g/cm³, which stands in for the glass. The channel's atoms with one, two and three bonds to O number 5, 4 and 3 at interface 1, and 3, 4 and 5 at interface 2. The cell is one of 48 networks that were annealed by switching bonds under a model of springs, with six H atoms on chosen sorts of site. The learned potential PET-MAD relaxed the lowest, and r²SCAN chose among eight for a low energy, a clean gap, a small field in the channel and a usual density. The cell was aged until 47 anneals and pushes with PET-MAD proposed nothing that r²SCAN put 0.01 eV lower. r²SCAN then relaxed its atoms and its period. A real interface has many local structures, and this is only one.", "method": "XPS binding energies by ΔSCF in VASP 6.6.1, with plane waves to 420 eV and PAW potentials, in the screened hybrid HSE06, the meta-GGA r²SCAN and the GGA PBEsol, each self-consistent. A binding energy is the total energy with one core electron taken from one atom, less the ground state's, with the atoms held. The valence electrons relax about the hole. The hole is spherical and has no spin, and the other core electrons are frozen, so there are no multiplets, spin–orbit splittings, satellites or widths. The structures were relaxed beforehand in our DFT code's HSE06. The runs have the one k-point (¼, ¼, ¼). The electron leaves the cell, and the hole's periodic images are removed by this study's own solution of Komsa and Pasquarello's model, with the layers' calculated optical permittivities. That leaves a lone hole at its nearest interface, with the thick layer on each side going on for ever, and with any layer of under 8.5 Å between them as it is. No layer has free carriers. The defect has the lowest form that a search found near its site, from starts that were built by rule or proposed by learned potentials. It's named as it was built, and its bonds show what it became. Only a few of the added and near atoms have a hole. Most near ones were picked for a bond to an added atom or for the largest change of their potential in our DFT code, so they aren't typical. Each charge has the spin that a search for lower electronic states found in our DFT code, and keeps it with the hole. Of the charges that stayed at the defect, those given are up to three that HSE06 has lowest as the Fermi level crosses the gap of Si, with the one at its top, and the neutral one of a bare O vacancy. None under −4 was tried, and those over +4 only for some impurities and added protons. The defect's own images are removed by that model too, with static permittivities, and its cell is lined up with the clean stack at the far atoms. The PAW files are Cl_GW, H, O and Si_GW. VASP's warning from BRMIX comes once, as a charged cell's run starts from neutral atoms' densities, and is harmless there. Where mixing didn't settle, a run went on by direct minimisation, and any error from FEXCP is that first try's.", "known_errors": "Against measurements, this study's HSE06 values (r²SCAN's at metals) were off on average by 0.32 eV (28.4%) in 55 shifts of atoms at interfaces or defects (with the right sign in 50 of the 51 of 0.3 eV or more), 0.33 eV (12.1%) in 16 shifts between layers (with the right sign in 16 of the 16 of 0.3 eV or more) and 0.42 eV (42% of a typical shift of 1 eV) in 38 lines counted from another element's or from a metal's Fermi level. Our marks are 25% with nine right signs in ten for each of the first two groups, and 0.5 eV for the third. By those, the first misses. Without GeO₂'s values, whose miss led us to change Ge's PAW file, the first group was 0.29 eV (26.6%) off, and the first misses. 49 more measured values have no calculated one. A measured peak's assignment to a bonding is itself often inferred, and some were measured on another shell, as Ga's and Ge's 3d. Of the shifts in the first two groups, Si's 36 were 0.20 eV (10.8%) off; O's 12 were 0.50 eV (32.1%) off. As a test of the frozen core, HSE06's shifts between gas molecules were set against all-electron ΔSCF in PySCF: Cl 2p was, on average over 2 shifts, 0.04 eV (4%) too large; Si 2p was, on average over 5 shifts, 0.26 eV (12%) too large; O 1s was, on average over 15 shifts, 0.02 eV (1%) off. In r²SCAN, a cell of twice the area moved six shifts in three clean stacks by up to 0.04 eV (4% of a shift of 1 eV), and a 4 × 4 mesh of k-points by up to 0.01. A shift between two layers includes this model's interface dipole. Its error can only be judged from the band offsets, which have the functional's own error too. In our DFT code's HSE06 its barrier for holes from Si into amorphous SiO₂, as a mean over its interfaces, is 0.73 eV (16%) under the median of 4 laboratories' measurements. Over this study's defects the size checks average 0.02, 0.03 and 0.07 eV at charges 0, ±1 and ±2 (about 9, 3 and 6% of the initial-state changes), though far-reaching forms have none. At ±3 and ±4, where few have one, the correction for the defect's images averages 0.4 eV (25%). No higher charge has one, so those are the least sure. ", "notes": ["With the defect in charge +1, the named bond is still whole, and another has broken.", "With the defect in charge 0, the named bond is still whole, and another has broken.", "With the defect in charge −1, the passivant is beyond a covalent bond's length from every atom of the stack.", "An unpaired electron splits the lines of the atoms that it lies on, and the values are of the mean."], "conventions": "A shift is positive where the binding energy is higher, and counts from a layer's mean line in the clean stack: Si 2p from that of the Si and O 1s from that of the amorphous SiO₂. A mean line is that of the layer's regular inner atoms, with their mean initial state and the mean screening of up to three of them. A shift's initial-state part is that of the core's Kohn–Sham level in the ground state, and its final-state part is the rest, which comes from how the hole is screened. Each binding energy is calculated as a difference from the same line in a gas, and put on an absolute scale by the measured Cl 2p₃/₂ at 207.22 eV in HCl (as given in Jolly, Lawrence Berkeley Laboratory report LBL-2565, 1974, on an old scale that is probably about 0.2 eV low), Si 2p at 107.3 eV in SiH₄ (as given in Ozaki, arXiv:1607.05544, 2016) and O 1s at 539.9 eV in H₂O (as given in Huang, J. Chem. Theory Comput., 20, 7990, 2024). A shift uses no measured value. The valence edge of Si is its bulk's, at the layer's middle in the clean stack, in each functional's own bands, and a crystal's includes spin–orbit coupling. Its distance from this cell's last filled level is our DFT code's, with r²SCAN's for PBEsol. A measurement from the Fermi level is higher by that level's height over the edge. An IAO charge is an atom's charge in our DFT code's intrinsic atomic orbitals, in HSE06, without the hole. Atoms keep their numbers in the clean stack. A depth counts from the plane that divides two layers, which an interface's own atoms can lie on either side of. Both interfaces are Si(001) under SiO₂. Added atoms follow the last. A change is an atom's binding energy with the defect, less its own in the clean stack. Places in Å count from the defect's centre, with z across the layers.", "mean_lines_of_the_clean_stack": [{"line": "Si 2p", "layer": "Si", "inner_atoms": 90, "of_which_a_hole_counts_in_the_mean": 1, "shift_eV": "the zero", "Si 2p binding energy from the valence edge of Si, eV": {"HSE06": 99.14, "r²SCAN": 99.29, "PBEsol": 99.61}, "standard_deviation_of_their_initial_state_shifts_in_PBEsol_eV": 0.09, "slope_of_the_layer's_initial_state_shifts_along_z_in_PBEsol_eV_per_nm": -0.01, "part of the line that is screening by the other layers, in the continuum model, eV": 0.02}, {"line": "Si 2p", "layer": "amorphous SiO₂", "inner_atoms": 15, "of_which_a_hole_counts_in_the_mean": 3, "shift_eV": {"HSE06": 4.08, "r²SCAN": 4.19, "PBEsol": 3.8}, "Si 2p binding energy from the valence edge of Si, eV": {"HSE06": 103.22, "r²SCAN": 103.48, "PBEsol": 103.42}, "standard_deviation_of_their_initial_state_shifts_in_PBEsol_eV": 0.16, "slope_of_the_layer's_initial_state_shifts_along_z_in_PBEsol_eV_per_nm": 0.08, "part of the line that is screening by the other layers, in the continuum model, eV": -0.25}, {"line": "O 1s", "layer": "amorphous SiO₂", "inner_atoms": 32, "of_which_a_hole_counts_in_the_mean": 3, "shift_eV": "the zero", "O 1s binding energy from the valence edge of Si, eV": {"HSE06": 532.24, "r²SCAN": 532.57, "PBEsol": 532.74}, "standard_deviation_of_their_initial_state_shifts_in_PBEsol_eV": 0.11, "slope_of_the_layer's_initial_state_shifts_along_z_in_PBEsol_eV_per_nm": 0.08, "part of the line that is screening by the other layers, in the continuum model, eV": -0.23}], "the_same_atoms_in_the_clean_stack": [{"atom": "Si5", "place": "1.3 Å into the Si from interface 1", "bonds_angstrom": {"O226": 1.615, "O238": 1.634, "Si111": 2.421, "Si120": 2.438}, "iao_charge": 1.03, "Si 2p shift, eV": {"HSE06": 1.71, "r²SCAN": 1.74, "PBEsol": 1.54}, "parts_of_PBEsol's_shift_eV": {"initial_state": 0.9, "final_state": 0.64}}, {"atom": "Si120", "place": "2.6 Å into the Si from interface 1", "bonds_angstrom": {"O256": 1.694, "Si109": 2.358, "Si107": 2.373, "Si5": 2.438}, "iao_charge": 0.48, "Si 2p shift, eV": {"HSE06": 1.04, "r²SCAN": 1.03, "PBEsol": 0.9}, "parts_of_PBEsol's_shift_eV": {"initial_state": 0.67, "final_state": 0.23}}, {"atom": "O226", "place": "0.1 Å into the amorphous SiO₂ from interface 1", "bonds_angstrom": {"Si153": 1.596, "Si5": 1.615}, "bond_angles_degrees": [143], "iao_charge": -0.92, "O 1s shift, eV": {"HSE06": -0.86, "r²SCAN": -0.86, "PBEsol": -0.85}, "parts_of_PBEsol's_shift_eV": {"initial_state": -0.08, "final_state": -0.77}}], "with_the_defect": [{"charge": "+1", "net_spin_moment_mu_B": 0, "Fermi levels at which our DFT code's HSE06 has it lowest of the charges that stayed at the defect, in eV over the valence edge of Si where that layer comes nearest, in a gap of 1.13 eV": [0.0, 0.47], "place": "1.5 Å into the Si from interface 1", "new_bonds_angstrom": {"Si5–Cl258": 2.26, "Si128–Cl258": 2.25, "Si131–O238": 1.63}, "broken_bonds_angstrom": {"Si5–O238": 4.78, "Si128–Si131": 3.03}, "atoms_with_a_hole": [{"atom": "Cl258", "which": "added", "place": "0.2 Å into the Si from interface 1", "bonds_angstrom": {"Si128": 2.247, "Si5": 2.257}, "bond_angles_degrees": [105], "iao_charge": -0.14, "Cl 2p₃/₂ binding energy from the valence edge of Si, eV": {"HSE06": 200.16, "r²SCAN": 200.41, "PBEsol": 200.38}}, {"atom": "Si5", "which": "bonded to the added Cl", "place": "1.5 Å into the Si from interface 1", "bonds_angstrom": {"O226": 1.61, "Cl258": 2.257, "Si111": 2.388, "Si120": 2.405}, "iao_charge": 0.74, "Si 2p shift, eV": {"HSE06": 2.55, "r²SCAN": 2.46, "PBEsol": 2.17}, "parts_of_PBEsol's_shift_eV": {"initial_state": 1.79, "final_state": 0.38}, "change_eV": {"HSE06": 0.83, "r²SCAN": 0.72, "PBEsol": 0.63}, "parts_of_PBEsol's_change_eV": {"initial_state": 0.89, "final_state": -0.26}}, {"atom": "Si120", "which": "2.0 Å from the defect's centre", "place": "2.7 Å into the Si from interface 1", "bonds_angstrom": {"O256": 1.676, "Si109": 2.339, "Si107": 2.361, "Si5": 2.405}, "iao_charge": 0.55, "Si 2p shift, eV": {"HSE06": 1.6, "r²SCAN": 1.55, "PBEsol": 1.34}, "parts_of_PBEsol's_shift_eV": {"initial_state": 1.15, "final_state": 0.19}, "change_eV": {"HSE06": 0.56, "r²SCAN": 0.52, "PBEsol": 0.44}, "parts_of_PBEsol's_change_eV": {"initial_state": 0.49, "final_state": -0.05}}, {"atom": "O226", "which": "2.1 Å from the defect's centre", "place": "0.3 Å into the Si from interface 1", "bonds_angstrom": {"Si5": 1.61, "Si153": 1.621}, "bond_angles_degrees": [136], "iao_charge": -0.91, "O 1s shift, eV": {"HSE06": -0.2, "r²SCAN": -0.24, "PBEsol": -0.32}, "parts_of_PBEsol's_shift_eV": {"initial_state": 0.65, "final_state": -0.97}, "change_eV": {"HSE06": 0.65, "r²SCAN": 0.62, "PBEsol": 0.53}, "parts_of_PBEsol's_change_eV": {"initial_state": 0.73, "final_state": -0.2}}], "near_atoms_angstrom": {"Si5": [0.44, 0.74, -0.04], "Cl258": [1.17, -0.96, 1.25], "Si120": [-1.6, 0.22, -1.21], "O226": [0.24, 1.76, 1.19], "Si109": [-0.72, -1.44, -2.6], "Si111": [2.48, 1.47, -1.05], "Si128": [1.82, -2.54, -0.21], "O256": [-3.08, -0.24, -0.56], "Si153": [-0.69, 1.82, 2.51], "O215": [-2.03, 0.93, 2.3], "Si119": [-0.1, -3.24, -1.28], "Si107": [-1.82, 2.31, -2.29], "Si102": [3.04, -0.19, -2.6], "O225": [0.22, 1.46, 3.76], "O238": [1.89, -3.72, 0.88], "Si101": [1.85, 3.48, -2.19], "Si115": [-4.59, -0.71, -1.18], "O207": [0.88, -0.72, 4.84], "O202": [2.81, 0.85, 4.05], "Si98": [-2.49, -2.09, -3.92], "Si96": [-3.6, 1.7, -3.76]}, "PBEsol's initial-state changes of the near atoms' lines, with no hole, eV": {"Si5 2p": 0.89, "Si120 2p": 0.49, "O226 1s": 0.73, "Si109 2p": 0.33, "Si111 2p": 0.5, "Si128 2p": 1.36, "O256 1s": 0.42, "Si153 2p": 0.44, "O215 1s": 0.38, "Si119 2p": 0.38, "Si107 2p": 0.34, "Si102 2p": 0.4, "O225 1s": 0.42, "O238 1s": 0.47, "Si101 2p": 0.32, "Si115 2p": 0.29, "O207 1s": 0.3, "O202 1s": 0.31, "Si98 2p": 0.22, "Si96 2p": 0.27}}, {"charge": "0", "net_spin_moment_mu_B": 1, "hirshfeld_spins_in_dft's_HSE06": {"Si111": 0.53}, "Fermi levels at which our DFT code's HSE06 has it lowest of the charges that stayed at the defect, in eV over the valence edge of Si where that layer comes nearest, in a gap of 1.13 eV": [0.47, 0.58], "place": "1.0 Å into the Si from interface 1", "new_bonds_angstrom": {"Si5–Cl258": 2.04}, "broken_bonds_angstrom": {"Si5–Si111": 3.65}, "atoms_with_a_hole": [{"atom": "Cl258", "which": "added", "place": "0.5 Å into the amorphous SiO₂ from interface 1", "bonds_angstrom": {"Si5": 2.037}, "iao_charge": -0.28, "Cl 2p₃/₂ binding energy from the valence edge of Si, eV": {"HSE06": 198.73, "r²SCAN": 199.03, "PBEsol": 199.13}}, {"atom": "Si5", "which": "bonded to the added Cl", "place": "0.8 Å into the Si from interface 1", "bonds_angstrom": {"O226": 1.608, "O238": 1.621, "Cl258": 2.037, "Si120": 2.358}, "iao_charge": 1.22, "Si 2p shift, eV": {"HSE06": 2.48, "r²SCAN": 2.51, "PBEsol": 2.19}, "parts_of_PBEsol's_shift_eV": {"initial_state": 1.19, "final_state": 1.0}, "change_eV": {"HSE06": 0.76, "r²SCAN": 0.77, "PBEsol": 0.65}, "parts_of_PBEsol's_change_eV": {"initial_state": 0.29, "final_state": 0.36}}, {"atom": "Si120", "which": "1.9 Å from the defect's centre", "place": "2.6 Å into the Si from interface 1", "bonds_angstrom": {"O256": 1.676, "Si109": 2.357, "Si5": 2.358, "Si107": 2.383}, "iao_charge": 0.47, "Si 2p shift, eV": {"HSE06": 1.11, "r²SCAN": 1.11, "PBEsol": 0.95}, "parts_of_PBEsol's_shift_eV": {"initial_state": 0.63, "final_state": 0.32}, "change_eV": {"HSE06": 0.07, "r²SCAN": 0.08, "PBEsol": 0.05}, "parts_of_PBEsol's_change_eV": {"initial_state": -0.04, "final_state": 0.09}}, {"atom": "O226", "which": "2.3 Å from the defect's centre", "place": "0.1 Å into the amorphous SiO₂ from interface 1", "bonds_angstrom": {"Si5": 1.608, "Si153": 1.611}, "bond_angles_degrees": [128], "iao_charge": -0.92, "O 1s shift, eV": {"HSE06": -0.64, "r²SCAN": -0.66, "PBEsol": -0.69}, "parts_of_PBEsol's_shift_eV": {"initial_state": 0.02, "final_state": -0.71}, "change_eV": {"HSE06": 0.22, "r²SCAN": 0.2, "PBEsol": 0.16}, "parts_of_PBEsol's_change_eV": {"initial_state": 0.1, "final_state": 0.06}}], "near_atoms_angstrom": {"Si5": [0.81, 0.34, 0.16], "Cl258": [-0.07, -0.98, 1.43], "Si120": [-0.74, 0.64, -1.59], "O226": [1.15, 1.63, 1.05], "O238": [2.25, -0.31, -0.21], "O256": [-2.28, 0.23, -1.06], "O215": [-1.27, 1.72, 2.2], "Si109": [0.21, -1.02, -2.97], "Si153": [0.22, 2.35, 2.15], "Si119": [0.88, -2.82, -1.58], "Si128": [2.77, -1.85, -0.59], "Si107": [-0.89, 2.73, -2.73], "O183": [-1.19, -3.56, 1.35], "Si166": [-0.76, -3.93, -0.21], "Si115": [-3.76, -0.23, -1.69], "O247": [-1.88, -2.05, 3.55], "Si161": [-1.22, -3.41, 2.96], "O207": [1.69, 0.07, 4.4], "Si98": [-1.54, -1.6, -4.37], "O189": [0.28, -3.53, 3.54], "Si96": [-2.67, 2.18, -4.23]}, "PBEsol's initial-state changes of the near atoms' lines, with no hole, eV": {"Si5 2p": 0.29, "Si120 2p": -0.04, "O226 1s": 0.1, "O238 1s": 0.23, "O256 1s": -0.03, "O215 1s": 0.01, "Si109 2p": 0.03, "Si153 2p": 0.03, "Si119 2p": 0.14, "Si128 2p": 0.09, "Si107 2p": 0.08, "O183 1s": -0.06, "Si166 2p": 0.01, "Si115 2p": -0.11, "O247 1s": -0.11, "Si161 2p": 0.01, "O207 1s": 0.01, "Si98 2p": 0.0, "O189 1s": -0.08, "Si96 2p": 0.05}}, {"charge": "−1", "net_spin_moment_mu_B": 0, "Fermi levels at which our DFT code's HSE06 has it lowest of the charges that stayed at the defect, in eV over the valence edge of Si where that layer comes nearest, in a gap of 1.13 eV": [0.58, 1.13], "place": "1.1 Å into the Si from interface 1", "atoms_with_a_hole": [{"atom": "Cl258", "which": "added", "place": "0.7 Å into the amorphous SiO₂ from interface 1", "bonds_angstrom": "none", "iao_charge": -0.54, "Cl 2p₃/₂ binding energy from the valence edge of Si, eV": {"HSE06": 195.93, "r²SCAN": 196.26, "PBEsol": 196.6}}, {"atom": "Si5", "which": "0.6 Å from the defect's centre", "place": "1.3 Å into the Si from interface 1", "bonds_angstrom": {"O238": 1.615, "O226": 1.616, "Si120": 2.416, "Si111": 2.448}, "iao_charge": 1.04, "Si 2p shift, eV": {"HSE06": 1.3, "r²SCAN": 1.34, "PBEsol": 1.18}, "parts_of_PBEsol's_shift_eV": {"initial_state": 0.52, "final_state": 0.66}, "change_eV": {"HSE06": -0.42, "r²SCAN": -0.4, "PBEsol": -0.36}, "parts_of_PBEsol's_change_eV": {"initial_state": -0.38, "final_state": 0.02}}, {"atom": "Si120", "which": "2.8 Å from the defect's centre", "place": "2.6 Å into the Si from interface 1", "bonds_angstrom": {"O256": 1.687, "Si107": 2.364, "Si109": 2.372, "Si5": 2.416}, "iao_charge": 0.48, "Si 2p shift, eV": {"HSE06": 0.64, "r²SCAN": 0.65, "PBEsol": 0.57}, "parts_of_PBEsol's_shift_eV": {"initial_state": 0.31, "final_state": 0.26}, "change_eV": {"HSE06": -0.4, "r²SCAN": -0.38, "PBEsol": -0.33}, "parts_of_PBEsol's_change_eV": {"initial_state": -0.36, "final_state": 0.03}}, {"atom": "O226", "which": "1.7 Å from the defect's centre", "place": "0.2 Å into the amorphous SiO₂ from interface 1", "bonds_angstrom": {"Si153": 1.594, "Si5": 1.616}, "bond_angles_degrees": [144], "iao_charge": -0.91, "O 1s shift, eV": {"HSE06": -1.3, "r²SCAN": -1.28, "PBEsol": -1.23}, "parts_of_PBEsol's_shift_eV": {"initial_state": -0.45, "final_state": -0.78}, "change_eV": {"HSE06": -0.44, "r²SCAN": -0.42, "PBEsol": -0.38}, "parts_of_PBEsol's_change_eV": {"initial_state": -0.37, "final_state": -0.01}}], "near_atoms_angstrom": {"Si5": [-0.24, 0.5, -0.23], "O238": [0.2, -1.03, 0.02], "O226": [-0.4, 1.1, 1.26], "Si128": [1.2, -2.28, -0.37], "Si111": [1.67, 1.58, -1.32], "Si120": [-2.26, 0.39, -1.54], "Cl258": [2.5, -0.89, 1.77], "Si153": [-1.4, 1.9, 2.22], "Si109": [-1.36, -1.34, -2.89], "O256": [-3.78, -0.07, -0.96], "O202": [2.0, 1.37, 3.65], "O254": [3.64, 1.92, 1.54], "Si107": [-2.52, 2.43, -2.69], "Si131": [2.09, -3.8, 1.13], "Si168": [4.78, -0.71, -0.33], "Si1": [3.52, 1.6, 3.13], "O221": [3.65, -3.51, 1.48], "Si122": [4.8, -2.36, 1.29], "Si115": [-5.3, -0.54, -1.57], "O243": [4.64, 0.54, 3.65], "O179": [5.39, -1.84, 2.72]}, "PBEsol's initial-state changes of the near atoms' lines, with no hole, eV": {"Si5 2p": -0.38, "O238 1s": -0.55, "O226 1s": -0.37, "Si128 2p": -0.31, "Si111 2p": -0.24, "Si120 2p": -0.36, "Si153 2p": -0.31, "Si109 2p": -0.29, "O256 1s": -0.32, "O202 1s": -0.52, "O254 1s": -0.47, "Si107 2p": -0.28, "Si131 2p": -0.47, "Si168 2p": -0.4, "Si1 2p": -0.36, "O221 1s": -0.61, "Si122 2p": -0.43, "Si115 2p": -0.4, "O243 1s": -0.49, "O179 1s": -0.47}}], "agreement_of_the_functionals_on_the_changes": {"margin": 0.1, "all methods": {"on_each_atom's_sign": {"agree": 8, "disagree": 0, "too_close_to_tell": 1}, "on_each_pair's_order": {"agree": 30, "disagree": 0, "too_close_to_tell": 6}}, "r²SCAN against HSE06": {"on_each_atom's_sign": {"agree": 8, "disagree": 0, "too_close_to_tell": 1}, "on_each_pair's_order": {"agree": 30, "disagree": 0, "too_close_to_tell": 6}, "mean_difference": -0.0133, "mean_absolute_difference_as_percent_of_the_mean_size": 6.4, "mean_absolute_difference_in_changes_between_atoms_as_percent_of_their_mean_size": 7.4}, "PBEsol against HSE06": {"on_each_atom's_sign": {"agree": 8, "disagree": 0, "too_close_to_tell": 1}, "on_each_pair's_order": {"agree": 30, "disagree": 0, "too_close_to_tell": 6}, "mean_difference": -0.0489, "mean_absolute_difference_as_percent_of_the_mean_size": 18.9, "mean_absolute_difference_in_changes_between_atoms_as_percent_of_their_mean_size": 18.5}}, "median minutes for one hole on 32 CPUs, with each functional starting from the last one's orbitals": {"PBEsol": 4.2, "r²SCAN": 5.5, "HSE06": 20.5}, "run_times": ["single points of the ground state in VASP, in PBEsol, then r²SCAN, then HSE06, 4 runs (257 to 258 atoms): 2,041 to 5,239 s each on 32 vCPUs (AMD EPYC).", "single points with a core hole in VASP, in PBEsol, then r²SCAN, then HSE06, 22 runs (257 to 258 atoms): 1,223 to 4,150 s each on 32 vCPUs (AMD EPYC, Intel Xeon)."]}